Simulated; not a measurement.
{"formula": "MnCl6F2", "space_group": "C2/m", "property": "relaxed structure and formation energy", "method": {"name": "r²SCAN+rVV10", "program": "dft", "known_error": "On crystals of molecules or chains in our tests, it missed measured formation enthalpies by 0.07 eV per atom and volumes by 3% on average. Its competing phases and elements may have used any of our builds. Put on one zero, their energies agreed within 0.13 meV per atom in nine of ten, but about one magnetic run in fifty ended in another state."}, "notes": ["The hull is built from a list of measured and predicted phases of these elements, in the same method. Most of those were relaxed by a learned potential and then loosely by DFT, which in a few left the potential's cell as it was.", "In our tests the cohesive energies of 22 transition metals missed by 0.4 eV per atom on average, and a compound carries its elements' errors in proportion.", "The states at the Fermi level are averaged over about 0.1 eV.", "A label such as Cl1 counts that element's sites, in the structure's order.", "Without a U, r²SCAN+rVV10 can turn an insulating oxide or halide with moments into a metal.", "r²SCAN+rVV10 can give a metal moments that are too large, or that the real one lacks, and can choose the wrong order."], "caution": "Some of these results are doubtful; see the notes after them.", "structure": {"cell": {"a": 8.298, "b": 15.589, "c": 3.197, "beta": 111.04}, "sites": [["Mn", "2a", 0, 0, 0], ["Cl", "4g", 0, 0.1456, 0], ["Cl", "8j", 0.1296, 0.3469, 0.6268], ["F", "4i", 0.1568, 0, 0.7086]], "relaxed_in": "r²SCAN+rVV10", "before_relaxation": {"source": "a calculated one from the Alexandria database", "space_group": "P-1", "cell": {"a": 3.278, "b": 8.094, "c": 9.681, "alpha": 67.02, "beta": 80.47, "gamma": 87.98}, "sites": [["Mn", "1a", 0, 0, 0], ["Cl", "2i", 0.1227, 0.0829, 0.7346], ["Cl", "2i", 0.1635, 0.7794, 0.7072], ["Cl", "2i", 0.1959, 0.5397, 0.6822], ["F", "2i", 0.4316, 0.8367, 0.0208]]}}, "values": {"formation_energy_eV_per_atom": -1.067, "energy_above_hull_meV_per_atom": 106, "cohesive_energy_eV_per_atom": 2.52, "band_gap_eV": 0.0, "states_at_fermi_level_per_eV_per_atom": 0.39, "unenhanced_sommerfeld_coefficient_mJ_per_K2_per_mol_of_atoms": 0.92, "density_g_per_cm3": 2.63, "volume_Å3_per_atom": 21.44, "magnetic_order": "ferromagnetic", "kind_of_order_is_decided_in_this_method": false, "net_moment_μB_per_formula_unit": 3.86, "dimensions_of_bonding": 1, "is_polar": false, "nearest_neighbours_Å": {"Mn–F": 1.85, "Cl–Cl": 2.01, "Mn–Cl": 2.27}, "neighbours": {"Mn": "4 F (2 at 1.85 and 2 at 2.17 Å, the nearest two 180° apart) and 2 Cl at 2.27 Å [MnF₄Cl₂ octahedron, uneven bonds, angles 75 to 105°]", "Cl1": "1 Mn at 2.27 Å", "Cl2": "1 Cl at 2.01 Å", "F": "2 Mn at 1.85 and 2.17 Å (105° apart)"}, "shortest_distances_of_other_pairs_Å": {"Mn–Mn": 3.2}, "lowest_mixture_of_other_formulas": [{"formula": "Cl2", "space_group": "Cmce", "share_of_atoms": 0.518, "formation_energy_eV_per_atom": -0.207, "structure_is_from": "the Materials Project"}, {"formula": "MnF3", "space_group": "R-3c", "share_of_atoms": 0.296, "formation_energy_eV_per_atom": -2.864, "structure_is_from": "the Materials Project"}, {"formula": "MnCl4", "space_group": "Pbca", "share_of_atoms": 0.185, "formation_energy_eV_per_atom": -1.174, "structure_is_by_analogy": true}], "energy_above_that_mixture_meV_per_atom": 106}, "notes_on_the_results": {"notes": ["DFT reaches this structure both by itself and after a learned potential has taken the relaxation's first steps. No distortion of lower symmetry was looked for, except any that an order of spins or orbitals brings, so the crystal may be unstable against one.", "The crystal's relaxation began in space group P-1 with 9 atoms in the primitive cell, and ended within 0.03 Å of the higher symmetry of space group C2/m.", "Through its 2 Cl and 4 F, Mn shares edges with 2 Mn.", "The strongest bonds, judged by their lengths, form chains and separate Cl₂ groups, and the shortest contact between those is Cl–Cl at 2.87 Å.", "The formation energy is relative to antiferromagnetic δ-Mn (lower in r²SCAN+rVV10 than its usual form), Cl₂ molecules and F₂ molecules.", "No other structure of this formula was found to lie lower.", "The magnetic order is undecided, since the lowest states are too close to rank with confidence."]}, "run_times": {"relaxation_and_ground_state": ["The learned potential PET-OMat, first guess at the structure, which DFT may not use (9 atoms): 10 s on 4 vCPUs (AMD EPYC).", "r²SCAN+rVV10 single point, 2 runs (9 atoms, 48 k-points, spin-polarised): 13 to 30 s each on 4 vCPUs.", "r²SCAN+rVV10 single point, 22 runs (spin-polarised, light settings): from 6 s (9 atoms, 128 k-points) to 25 s (18 atoms, 60 k-points) on 16 vCPUs, summing to 4.0 min.", "r²SCAN+rVV10 relaxation, 10 runs (spin-polarised): from 13 s (9 atoms, 84 k-points, 2 steps) to 70 s (9 atoms, 540 k-points, 7 steps) on 16 vCPUs, summing to 6.3 min.", "r²SCAN+rVV10 relaxation, 2 runs (18 atoms, spin-polarised): 4.9 min (264 k-points, 2 steps) and 29 min (112 k-points, 19 steps) on 32 vCPUs (Intel Xeon).", "r²SCAN+rVV10 single point (18 atoms, 260 k-points, spin-polarised): 4.8 min on 32 vCPUs (Intel Xeon).", "r²SCAN+rVV10 single point with band energies (9 atoms, 504 k-points, bands at 665 k-points, spin-polarised): 61 s on 16 vCPUs (Intel Xeon).", "Together these used 24 vCPU-hours."]}}